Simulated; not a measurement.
{"formula": "MnCuAu4", "space_group": "P4/mmm", "property": "orbital make-up of the electronic states", "method": {"name": "r²SCAN, with Löwdin's projections of the states", "program": "our DFT code", "known_error": "In our tests on 61 crystals, our DFT code and VASP agreed within 0.05 eV on a centre and 1 point on a share nine times in ten, but another choice of orbitals often changes a share by 10 to 60% of itself, and typically moves a centre by 0.1 eV, or by 0.3 for an early metal's d and 0.7 for a metal's p."}, "notes": ["Our DFT code projects the states on free atoms' orbitals, made orthogonal by Löwdin's method, and our own script averages over energy, so counts and shares are approximate.", "A shell's centre is the mean energy of the middle 80% of its filled states, over all its element's atoms, and its marks are the means around their 10% and 90% points. Its count includes its share of the bonds, so a formally empty shell has one too.", "Energies are from the Fermi level, and states are counted down to −12 eV. A shell may have gaps between its marks, so its centre is a mean and needn't be a level. Weight in a distant band can pull a mark far out, and the centre too.", "Densities of states are of both spins, and are converged to about 5%, except beside narrow peaks and in dips. Those at the Fermi level are averaged over about 0.1 eV, so beside a steep edge they take in its tail.", "These states are calculated without spin–orbit coupling, which would split Au 5d.", "The remaining notes are on the crystal's structure and ground state.", "r²SCAN can give a metal moments that are too large, or that the real one lacks, and can choose the wrong order."], "caution": "Some of these results are doubtful; see the notes after them.", "values": {"filled_shells": {"Mn 3d": {"electrons_per_atom": 5.5, "centre_eV": -3.39, "lower_mark_eV": -5.7, "upper_mark_eV": -1.8}, "Cu 3d": {"electrons_per_atom": 9.8, "centre_eV": -2.4, "lower_mark_eV": -4.3, "upper_mark_eV": -1.7}, "Au 5d": {"electrons_per_atom": 9.7, "centre_eV": -4.64, "lower_mark_eV": -6.4, "upper_mark_eV": -2.6}}, "states_at_the_fermi_level_per_eV_per_atom": 0.3, "mean_states_per_eV_per_atom_in_ranges_from_the_fermi_level": {"−1.5 to 0 eV": 0.31, "−0.3 to 0 eV": 0.31, "0 to 0.3 eV": 0.29, "0 to 1.5 eV": 0.34}, "shares_at_the_fermi_level_percent": {"Mn 3d": 16, "Au 5d": 14, "Cu 3d": 6, "the rest": 64}, "states_at_the_fermi_level_per_eV_per_atom_of_its_element": {"Mn 3d": 0.29, "Cu 3d": 0.12, "Au 5d": 0.065}}, "structure": {"cell": {"a": 3.296, "c": 8.963}, "sites": [["Mn", "1a", 0, 0, 0], ["Cu", "1d", 0.5, 0.5, 0.5], ["Au", "2g", 0, 0, 0.3458], ["Au", "2h", 0.5, 0.5, 0.1622]], "relaxed_in": "r²SCAN", "starting_structure": "a calculated one from the Open Quantum Materials Database"}, "ground_state": {"method": "r²SCAN", "program": "our DFT code", "energy_above_hull_meV_per_atom": 29, "magnetic_order": "antiferromagnetic"}, "notes_on_the_results": {"notes": ["Within 1.5 eV of the Fermi level the density of states, per eV and atom and averaged over about 0.1 eV, is highest (0.60) at the upper end of that range. Within 1.5 eV of the Fermi level it is lowest (0.28) at +0.15 eV.", "The rest of the states lies in shells that aren't named, such as most elements' outer s, or in no orbital, as between the atoms. At the Fermi level it is so large that the named shells are a poor description. Most metals' empty p shells aren't projected on, so their neighbours' counts and shares take in part of that weight."]}, "run_times": {"this_property": ["Our DFT code, r²SCAN single point with density of states (12 atoms, 363 k-points, 1,600-point k-mesh for the density of states, spin-polarised): 71 s on 16 vCPUs (AMD EPYC)."]}}